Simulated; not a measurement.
{"film": "amorphous In–Ga oxide (In:Ga = 2:1)", "defect": "one added H", "method": "Plane-wave PAW DFT in VASP 6.6.1, with the potentials In_d, Ga_d_GW, Zn, O and H, at 450 eV, in a periodic amorphous cell of about 72 metal atoms, made self-consistent at the one k-point (¼, ¼, ¼). Each run begins with a rough one in PBEsol, which in a charged cell gives a BRMIX warning, as it starts from neutral atoms. Every run is a single point at a structure that r²SCAN relaxed in our DFT code, in a cell that a learned potential had quenched. A defect's structure is a minimum from a search about one site. It needn't be the lowest there, nor its charge the stable one. The cell has one defect for about 100 O, and a uniform background cancels any charge. Its O are matched to the perfect film's by the least movement, which also names any vacant site, and a distance from the defect is from the nearest of that site and its H. The O K edge is the absorption of X-rays by one O's 1s electron, in the dipole approximation, as the mean of three polarisations. The cell is made self-consistent, without spin, with a whole 1s electron or half of one taken from that O and from the cell, in the meta-GGA r²SCAN or LAK. With that density held, the empty levels are found at four special k-points. A line's energy is its level, plus the cost in total energy of the whole hole in the same functional, plus one constant for each method, which puts crystalline ZnO's highest peak at 537.6 eV, the median of seven published spectra, which span 1.1 eV. Lines are Gaussians, 1 eV wide at half height, and there are no vibrations or excitations of a second electron. Everything is for 528 to 548 eV. The edge is where the cross-section first reaches 0.25 Mb, the mean energy is weighted by it, and a peak is a maximum that stands out by 3% of the highest. An initial-state shift is the depth of r²SCAN's 1s level with no hole, less the mean in the perfect cell. For that, the levels of the half of the atoms that lie furthest from the defect are aligned with the perfect cell's. The O is the hydroxyl's, or at a vacancy the one within 4 Å whose level the vacancy changes most, up or down. It's compared with the O at the same site of the perfect film. A film's spectrum would be the mean over all its O. The initial-state shifts aren't corrected for the charged defect's periodic images or background. In, Ga and Zn count as bonded to O within 2.65, 2.35 and 2.5 Å, and to H within 2.45, 2.2 and 2.25, and H to O within 1.3.", "film's_making": "The film is modelled by 8 cubic, periodic and stoichiometric cells of 180 atoms, with no surface and no hydrogen of their own. A learned potential cooled each from a melt, at 10 K/ps from 1,900 to 700 K, at no pressure. r²SCAN relaxed the cells to zero pressure, though a cube keeps a shear stress of about 1 GPa, and aged them: it put a vacancy (neutral, and +2) or a proton at each O, or a hydride beside each metal atom, relaxed, undid that and relaxed again, and kept any form that was over 0.04 eV lower with no O–O or metal–metal bond. A wider search can still find lower ones. A sputtered or ALD film isn't made so, and its structure may differ.", "known_errors": "At three sites in r²SCAN with a whole hole, a 3×3×3 mesh in place of the four k-points changed the cross-section by 1% on average, and moved the edge and peaks by at most 0.1 eV, though a faint peak can come or go. No larger cell was tried, and no second code has repeated a spectrum.", "lab_check": "Six measured peaks of crystalline β-Ga₂O₃, In₂O₃ and Mg(OH)₂ were compared with our nearest ones. On the scale that we had fixed beforehand, from the highest peaks of ZnO and MgO, r²SCAN's with a whole hole were 1.0 eV off on average, or 30% of the peaks' spacing, which misses our bar of 15%. That matched different peaks of MgO, so after seeing the spectra we set the scale here on ZnO alone. On it the miss is 0.5 eV (15%) with a whole hole in either functional, which is no fresh test. Half a hole does as well on the oxides, but gives no separate first peak in the hydroxide. The heights weren't checked, and we found no measured spectrum of a film like these or of a defect.", "series": "O K edges: added H atoms in amorphous In–Ga oxide (In:Ga = 2:1)", "cell": {"name": "cell 4, site 85", "atoms_with_no_defect": "In48 Ga24 O108", "side_Å": 13.19, "film's_density_g/cm³": 6.44}, "charge": "+1", "hydrogen_is": "a hydroxyl", "atoms_within_4_Å_of_the_defect_or_described_below,_by_their_numbers_in_this_cell,_xyz_in_Å": "H 180: 0.00 0.00 0.00; O 117: 0.76 -0.48 0.41; O 99: -1.49 1.21 -0.49; O 162: -1.12 -1.16 -1.69; In 42: 0.61 0.16 2.46; O 85: 1.22 1.14 -1.91; O 150: -1.34 -0.57 2.23; In 47: 2.60 0.05 -0.68; Ga 50: 0.20 -0.29 -2.71; In 46: 0.77 -2.62 -0.28; O 165: -0.24 2.04 1.94; In 43: -2.21 1.20 1.45; Ga 53: -2.67 -0.10 -1.17; O 112: 1.67 -1.54 -1.91; In 19: -0.42 2.50 -1.82; O 105: 2.89 1.85 0.59; Ga 55: -1.65 -2.32 2.34; O 90: -0.91 1.15 -3.41; O 115: -0.25 -3.35 1.60; O 92: -3.70 -0.02 0.54; O 147: 2.39 -2.66 1.11; In 44: 1.45 3.25 1.39; O 125: 2.71 -0.18 2.68", "O": "atom 117", "is": "a hydroxyl's O", "neighbours_(and_how_many_O_each_metal_has)": "In at 2.15 Å (5 O), In at 2.20 Å (6 O), In at 2.25 Å (6 O); H at 0.986 Å", "from_the_defect_Å": 0.99, "in_the_perfect_film": "In at 2.03 Å (5 O), In at 2.07 Å (6 O), In at 2.10 Å (6 O)", "moved_from_there_Å": 0.13, "initial-state_shift_in_r²SCAN_eV": 1.22, "of_which_the_change_from_the_perfect_film_eV": 1.88, "absorption_in_the_perfect_film": {"cross-section_in_Mb_at_every_0.5_eV_from_528_eV": {"r²SCAN, whole hole": "0.00 0.00 0.00 0.00 0.02 0.05 0.12 0.29 0.61 1.04 1.11 0.80 0.56 0.46 0.42 0.40 0.39 0.45 0.56 0.68 0.71 0.71 0.77 0.78 0.73 0.73 0.77 0.72 0.57 0.45 0.41 0.39 0.35 0.29 0.25 0.23 0.23 0.23 0.23 0.23 0.24", "r²SCAN, half a hole": "0.00 0.00 0.00 0.02 0.04 0.09 0.16 0.29 0.59 0.99 1.16 0.96 0.70 0.56 0.51 0.46 0.46 0.52 0.63 0.70 0.71 0.76 0.84 0.84 0.85 0.98 1.05 0.90 0.69 0.61 0.58 0.51 0.42 0.35 0.30 0.28 0.27 0.27 0.26 0.26 0.27", "LAK, whole hole": "0.00 0.00 0.00 0.00 0.02 0.05 0.13 0.30 0.63 1.02 1.03 0.75 0.55 0.46 0.42 0.39 0.37 0.43 0.55 0.67 0.69 0.70 0.76 0.76 0.70 0.70 0.73 0.70 0.57 0.45 0.39 0.37 0.33 0.27 0.23 0.22 0.22 0.23 0.23 0.23 0.24"}, "peaks_in_eV_(and_Mb)": {"r²SCAN, whole hole": "532.8 (1.15), 539.3 (0.79), 541.0 (0.77)", "r²SCAN, half a hole": "532.9 (1.16), 540.9 (1.06)", "LAK, whole hole": "532.7 (1.09), 539.3 (0.77), 541.1 (0.74)"}, "edge_eV": {"r²SCAN, whole hole": 531.41, "r²SCAN, half a hole": 531.37, "LAK, whole hole": 531.38}, "mean_energy_eV": {"r²SCAN, whole hole": 538.31, "r²SCAN, half a hole": 538.51, "LAK, whole hole": 538.28}}, "absorption_with_the_defect": {"cross-section_in_Mb_at_every_0.5_eV_from_528_eV": {"r²SCAN, whole hole": "0.00 0.00 0.00 0.00 0.00 0.00 0.00 0.00 0.00 0.01 0.04 0.13 0.36 0.75 0.99 0.87 0.86 1.05 1.17 1.26 1.11 0.83 0.75 0.81 0.82 0.76 0.77 0.80 0.75 0.65 0.57 0.52 0.46 0.38 0.33 0.31 0.29 0.26 0.24 0.22 0.20", "r²SCAN, half a hole": "0.00 0.00 0.00 0.00 0.00 0.00 0.00 0.00 0.01 0.03 0.08 0.17 0.37 0.74 0.94 0.78 0.57 0.50 0.57 0.76 0.99 1.08 1.13 1.18 1.11 1.06 1.11 1.12 1.06 0.94 0.84 0.72 0.57 0.48 0.45 0.42 0.38 0.34 0.30 0.26 0.25", "LAK, whole hole": "0.00 0.00 0.00 0.00 0.00 0.00 0.00 0.00 0.00 0.01 0.03 0.10 0.29 0.65 0.97 0.94 0.95 1.17 1.20 1.20 1.08 0.80 0.67 0.72 0.77 0.74 0.73 0.78 0.76 0.66 0.57 0.52 0.48 0.42 0.34 0.30 0.28 0.26 0.24 0.21 0.19"}, "peaks_in_eV_(and_Mb)": {"r²SCAN, whole hole": "535.0 (0.99), 537.5 (1.26), 539.8 (0.83), 541.5 (0.80)", "r²SCAN, half a hole": "535.0 (0.94), 539.5 (1.18), 541.4 (1.13)", "LAK, whole hole": "535.1 (1.00), 536.8 (1.21), 540.0 (0.77), 541.6 (0.79)"}, "edge_eV": {"r²SCAN, whole hole": 533.8, "r²SCAN, half a hole": 533.75, "LAK, whole hole": 533.91}, "mean_energy_eV": {"r²SCAN, whole hole": 539.42, "r²SCAN, half a hole": 540.09, "LAK, whole hole": 539.44}}, "change_from_the_perfect_film_eV": {"edge": {"r²SCAN, whole hole": 2.39, "r²SCAN, half a hole": 2.38, "LAK, whole hole": 2.54}, "mean energy": {"r²SCAN, whole hole": 1.11, "r²SCAN, half a hole": 1.58, "LAK, whole hole": 1.16}}, "run_times": ["r²SCAN ground state, with core levels and field gradients, in VASP, 2 runs (180 to 181 atoms): 757 to 1,107 s each on 16 vCPUs (AMD EPYC).", "r²SCAN single point with a core hole, and its absorption at that density, in VASP, 2 runs (180 to 181 atoms): 2,283 to 2,595 s each on 16 vCPUs (AMD EPYC, Intel Xeon).", "r²SCAN single point with half a core hole, and its absorption at that density, in VASP, 2 runs (180 to 181 atoms): 2,722 to 2,928 s each on 16 vCPUs (Intel Xeon).", "LAK single point with a core hole, and its absorption at that density, in VASP, 2 runs (180 to 181 atoms): 2,975 to 3,002 s each on 16 vCPUs (AMD EPYC).", "LAK ground state, with core levels and field gradients, in VASP, 2 runs (180 to 181 atoms): 707 to 1,487 s each on 16 vCPUs (AMD EPYC, Intel Xeon)."]}